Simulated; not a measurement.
{"formula": "BaRhSb", "space_group": "P2_13", "property": "Bader charges", "method": {"name": "r²SCAN+rVV10, with Bader's analysis of the density", "program": "our DFT code", "known_error": "In our tests on over 100 crystals, our DFT code's and VASP's mean charges of an element differed by 0.01 e in the median, and by about 0.3 e at most, in perchlorates, where our DFT code's match a calculation with all the electrons."}, "notes": ["A Bader charge is not an oxidation state: in a salt it's usually smaller, and in an alloy it also counts how the atoms share the space.", "Our own script averages the atoms' charges, and gives any maximum of the density on a bond between two like atoms of a non-metal or metalloid to those atoms.", "Electrons between the atoms, as in an electride, count as an atom's unless the density has a maximum there.", "The values leave out spin–orbit coupling."], "structure": {"cell": {"a": 7.01}, "sites": [["Ba", "4a", 0.1025, 0.1025, 0.1025], ["Rh", "4a", 0.8362, 0.8362, 0.8362], ["Sb", "4a", 0.4095, 0.4095, 0.4095]], "relaxed_in": "r²SCAN+rVV10", "starting_structure": "a calculated one from the Open Quantum Materials Database"}, "values": {"mean_charges_e": {"Ba": 1.27, "Rh": -0.96, "Sb": -0.31}, "mean_basin_volumes_Å3": {"Ba": 28.6, "Rh": 26.5, "Sb": 31.1}}, "ground_state": {"method": "r²SCAN+rVV10", "program": "our DFT code", "energy_above_hull_meV_per_atom": 18, "magnetic_order": "none"}, "notes_on_the_results": {"notes": ["The remaining notes are on the crystal's structure and ground state.", "The crystal lies 18 meV per atom above another structure of this formula, one built by analogy with a form of BaRhSn, in space group P2_1/c."]}, "run_times": {"this_property": ["Our DFT code, r²SCAN+rVV10 single point with Bader charges (12 atoms, 250 k-points): 50 s on 4 vCPUs (AMD EPYC)."]}}